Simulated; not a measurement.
{"formula": "K2PtCl6", "space_group": "Fm-3m", "property": "point defect", "of": {"defect": "O on Cl's site"}, "method": {"name": "r²SCAN+rVV10 supercell at one k-point, searched from several starting structures in PBEsol, corrected for its size, and set against HSE06's band edges", "program": "VASP 6.6.1, with our DFT code for the band edges and the permittivity, and pydefect 0.10.1 for the correction", "known_error": "Twenty-four acceptors' levels were 0.26 eV from measured ones on average, and mostly too deep; formation energies were 0.5 eV off for Schottky and Frenkel pairs, nearly all in halides, and a like calculation of neutral oxygen vacancies was 0.8 eV off."}, "notes": ["Charges from +1 to −1 were calculated, in a supercell of 54 atoms whose images lie 11.8 Å apart. There, at one mean-value k-point, away from Γ, VASP relaxed twelve defect structures with PBEsol, and then, with r²SCAN+rVV10, the best at each charge that the defect held. A relaxation stops, often at its first step in the second functional, once it is predicted to gain under 4 meV more in the first or 8 meV in the second, and that gain is counted. One that runs out of steps may have up to 50 meV left. The size correction (after Kumagai and Oba) uses a static permittivity of 6.7.", "The remaining notes are on the crystal's structure and ground state.", "In our tests on compounds of Rh, Ir, Pd, Pt or Au with oxygen or a halogen, the gap in r²SCAN+rVV10 was typically 30 to 50% narrower than HSE06's, which may itself be too wide.", "With spin–orbit coupling a gap in r²SCAN+rVV10 is usually too narrow, so it needn't be nearer the real one than the gap without."], "caution": "Some of these results are doubtful; see the notes after them.", "structure": {"cell": {"a": 9.661}, "sites": [["K", "8c", 0.25, 0.25, 0.25], ["Pt", "4a", 0, 0, 0], ["Cl", "24e", 0.2407, 0, 0]], "relaxed_in": "r²SCAN+rVV10", "starting_structure": "a measured one from the Crystallography Open Database"}, "values": {"host_band_gap_eV": 3.07, "stable_charges": null, "transition_levels": [{"charges": "+1/0", "above_valence_band_eV": null, "below_conduction_band_eV": null}, {"charges": "0/-1", "above_valence_band_eV": 2.84, "below_conduction_band_eV": 0.23}], "formation_energy_with_fermi_level_at_valence_band_top_eV": {"+1": null, "0": 1.73, "-1": 4.57}, "formation_energy_with_fermi_level_in_mid_gap_eV": 1.73, "growth_for_these_energies": {"chemical_potentials_from_elements_at_0_K_eV": {"O": -1.1, "Cl": -1.13}, "in_equilibrium_with": ["O₂ gas at 1000 K and 1 bar", "elemental Pt", "solid KCl from the Materials Project"]}, "unpaired_electrons": {"+1": 2, "0": 1, "-1": 0}, "capture_of_a_carrier": {"charge_before": -1, "captures": "hole", "zero_phonon_line_eV": 2.84, "relaxation_energy_eV": null, "mean_phonon_energy_meV": null, "huang_rhys_factor": null, "classical_barrier_to_nonradiative_capture_eV": null, "emission_peak_if_radiative_eV": null, "emission_width_at_300_K_eV": null}}, "ground_state": {"method": "r²SCAN+rVV10", "program": "our DFT code", "energy_above_hull_meV_per_atom": 0, "magnetic_order": "none"}, "notes_on_the_results": {"notes": ["Aligned by the mean electrostatic potential, HSE06's valence-band top lies 0.73 eV below r²SCAN+rVV10's, and its conduction-band bottom 0.40 eV above r²SCAN+rVV10's, whose gap is 1.93 eV with the supercell's settings. These values leave out spin–orbit coupling, which narrows the ground state's gap by 0.13 eV. Unless it is said below, a deep level stays put while those edges move, so its depth changes by that edge's shift.", "At a charge of −1, it has 1 Pt at 1.99 Å and 3 K at 2.86 to 2.92 Å, where Cl had 1 Pt at 2.33 Å, and lies 0.3 Å off the site. At a charge of 0, with one unpaired electron and 85% of the atoms' spin on one O, it has 1 Pt at 1.92 Å, where Cl had 1 Pt at 2.33 Å, and lies 0.3 Å off the site. At a charge of +1, with two unpaired electrons and 81% of the atoms' spin on one O and one Pt, it has 1 Pt at 1.87 Å, where Cl had 1 Pt at 2.33 Å, and lies 0.3 Å off the site.", "By these energies the crystal can't form from Cl₂ at 1000 K and 1 bar (−1.20 eV for Cl), so the growth that needs the least of that gas is taken, whether or not it is the best.", "At a charge of −1 the defect can capture a hole from the valence-band top, which frees 2.84 eV. The energy that the atoms then give to phonons is too sensitive to the small forces that were left on the initial structure, so it isn't given, and nor is what follows from it. Any error in HSE06's gap passes into these energies. The hole is taken from its band's edge, though by this method it first traps itself in this crystal, by perhaps 0.23 eV, which would lower the zero-phonon line by as much.", "This method gives each carrier all of its band edge's move from r²SCAN to HSE06, or none of it, though a carrier may really take a part. Carriers that several atoms near the defect share are given none, which may leave the calculated state too low at a charge of +1. So the energy at a charge of +1 turns on that, and isn't settled. That leaves the list of stable charges and the level (+1/0) unsettled.", "These numbers aren't settled, and are only for information. The charges that came out stable are +1, 0 and −1. With the Fermi level at the valence-band top, the formation energy came out at 0.98 eV at a charge of +1. Counted from the valence-band top, the runs put the level (+1/0) at 0.75 eV.", "The level (0/−1) lies inside r²SCAN's own conduction band, and would leave the gap if it moved with that edge to HSE06's. By this method, the last electron at a charge of −1 is bound hardly more deeply, if at all, than one that traps itself in the perfect crystal, which gains 0.26 eV with its self-interaction avoided. So it may belong or pass to the host, and that charge may not be stable. Each charge's spin was chosen at a k-point that splits degenerate levels, and in PBEsol unless another came close there, so a higher one may be the true one. Only the nearest neighbours are listed, so longer bonds may be left out. In such a compound of Pt, HSE06's gap may be too wide as well as too narrow, and the levels' depths err with it. The edges' error also passes into the formation energies of charged states, and of those with a shallow or localised carrier.", "The remaining notes are on the crystal's structure and ground state.", "An estimate puts this formula's other structure higher. It rests on a stored DFT result in our DFT code's r²SCAN, shifted by a fit to the scale of our DFT code's r²SCAN+rVV10. Only the shift depends on a structure that a learned potential relaxed."]}, "run_times": {"this_property": ["Our DFT code, r²SCAN single point, 2 runs (9 atoms): 4 s (4×4×4 k-mesh) and 6 s (6×6×6 k-mesh) on 4 vCPUs (AMD EPYC).", "Our DFT code, r²SCAN single point with band energies, 2 runs (9 atoms, 4×4×4 k-mesh): 5 s (bands at 20 k-points) and 6 s (bands at 3 k-points) on 4 vCPUs (AMD EPYC).", "Our DFT code, HSE06 single point (9 atoms, 4×4×4 k-mesh): 14 s on 16 vCPUs (Intel Xeon).", "Our DFT code, r²SCAN single point with band energies (9 atoms, 5×5×5 k-mesh, bands at 4 k-points): 5 s on 4 vCPUs (Intel Xeon).", "Our DFT code, r²SCAN DFPT Γ-point phonons, permittivity and Born charges with their ground state (9 atoms, 4×4×4 k-mesh, further k-points of its own for the field's response): 19 s on 16 vCPUs (Intel Xeon).", "pydefect, finite-size charge corrections, 11 runs: 2 to 3 s each on 4 vCPUs, summing to 26 s.", "Its runs, timed or not, include those on the perfect crystal, and any on an element, but not those behind its hull of competing phases."]}}